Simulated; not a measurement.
{"formula": "UPu2S5", "space_group": "Pnma", "property": "a calculation that gave no result", "of": {"calculation": "the phonons' Boltzmann equation", "settings": {"functional": "r2SCAN", "temperature": 300, "grain": 100}}, "method": {"name": "the phonons' Boltzmann equation, for the crystal as relaxed in r²SCAN", "program": "dft"}, "notes": ["The remaining notes are on the crystal's structure and ground state.", "A partly filled 5f shell has several states in r²SCAN, and a calculation can end in one that is up to 0.1 eV per atom above the lowest, with another gap and another ranking of the magnetic orders.", "The ground state's moments on uranium and plutonium are the spins alone, without the orbital moments that spin–orbit coupling brings. The real moments on uranium and plutonium, and their order, may be quite different, or they may vanish.", "r²SCAN puts the filled 5f levels of uranium and plutonium too high and the empty ones too low, which can close a gap, and then makes its magnetic order unreliable.", "r²SCAN can give a metal moments that are too large, or that the real one lacks, and can choose the wrong order."], "structure": {"cell": {"a": 11.801, "b": 8.042, "c": 7.437}, "sites": [["U", "4c", 0.0095, 0.25, 0.0711], ["Pu", "8d", 0.1753, 0.002, 0.528], ["S", "4c", 0.0015, 0.25, 0.4574], ["S", "4c", 0.1881, 0.25, 0.8345], ["S", "4c", 0.2856, 0.25, 0.3049], ["S", "8d", 0.0965, 0.5425, 0.1648]], "relaxed_in": "r²SCAN", "starting_structure": "a calculated one from the Materials Project"}, "ground_state": {"method": "r²SCAN", "program": "dft", "energy_above_hull_meV_per_atom": 0, "magnetic_order": "ferromagnetic"}, "notes_on_the_results": {"notes": ["The conductivity isn't settled, since in 1 of the first 2 pairs of displaced supercells the electrons settled with other magnetic moments than the crystal's at rest. The supercells have other k-points and another smearing than the ground state, which can change a metal's moments too.", "The remaining notes are on the crystal's structure and ground state.", "Spin–orbit coupling takes the ground state's density of states at the Fermi level from 0.34 to 0.50 per eV per atom."]}, "run_times": {"this_calculation": ["r²SCAN single point, 3 runs (spin-polarised): from 54 min (64 atoms, 36 k-points) to 9.0 h (96 atoms, 18 k-points) on 32 vCPUs, summing to 18 h.", "r²SCAN relaxation (64 atoms, 36 k-points, spin-polarised, 2 steps): 56 min on 32 vCPUs (AMD EPYC).", "Drawing of randomly displaced supercells: 2 s on 4 vCPUs (AMD EPYC).", "r²SCAN single point, with its SCF unconverged, 4 runs (160 atoms, 2×2×2 k-mesh, spin-polarised): 2.1 to 3.6 h each on 32 vCPUs (Intel Xeon), summing to 12 h.", "r²SCAN single point, with its SCF unconverged, 2 runs (96 atoms, 18 k-points, spin-polarised): 3.6 to 6.1 h each on 16 vCPUs (Intel Xeon).", "r²SCAN single point, out of memory, 2 runs (160 atoms, 2×2×2 k-mesh, spin-polarised): 3 s each on 32 vCPUs (Intel Xeon).", "Together these used 1145 vCPU-hours."]}}